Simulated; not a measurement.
{"material": "amorphous In₇₆Sn₁₇Hf₇ oxide", "family": "amorphous oxide semiconductors", "design": {"base": "In", "second": "Sn", "second_percent": 17, "third": "Hf", "third_percent": 7, "fourth": null, "fourth_percent": 0}, "nominal_atomic_percent": {"Hf": 2.67, "In": 29.01, "O": 61.83, "Sn": 6.49}, "method": "One cell of this glass, which learned potentials quenched from the melt and DFT then relaxed. One cell's values scatter about the glass's. Springs kept the hot anions from pairing. So fast a quench leaves more disorder than a real glass has, and the composition may really crystallise or unmix. VASP then calculated the cells in r²SCAN+rVV10 at one k-point, without spin. A learned potential proposes how the ions follow a strain or a field, and directions in which it slides are pinned. That can leave one cell's modulus a fifth too high. The moduli are Voigt's averages, an upper bound. Neighbours are counted within 1.32 times the cation's usual distance to its three nearest anions, and their means are over the cations. The mean bond length averages each kind of bond's median. The formation energy is from the elements' crystals and molecules, with no correction. The electrons' responses are plain r²SCAN's. The spectrum is of independent electrons on a finer mesh, with the empty bands raised by HSE06's shift. Tauc's line is fitted where α is 30,000 to 200,000 per cm, and no gap is given where it ends well below the cells' lowest transitions. The index is at 633 nm, from ε∞ in a finite field, with that spectrum's dispersion.", "check_against_measurements": {"summary": "Against measurements on dense films and bulk glasses of oxides and oxynitrides, this method's mean error, and its root-mean-square error in a change, were: density 1% low and 5% (45 cases); Young's modulus 18% low and 21% (29 cases); index 1% high and 3% (34 cases); dielectric constant κ 3% low and 37% (76 cases); Tauc gap 13% low and 23% (31 cases, and 1 with no value). Over amorphous materials of all sorts, they were 1% high and 2% for 50 bond lengths, and 1% high and 13% for 53 coordination numbers. No formation energy or thermal conductivity was compared.", "properties": {"density": {"bar": "met", "least_change_taken_as_resolved": "12%"}, "Young's modulus": {"bar": "missed, with an error in a change of 21% (23% among films), against a bar of 11% and 64% for predicting no change", "least_change_taken_as_resolved": "26%"}, "refractive index": {"bar": "missed, with an error in a change of 4.1% among films, against a bar of 3.5% and 19% for predicting no change", "least_change_taken_as_resolved": "7%"}, "dielectric constant κ": {"bar": "missed, with an error in a change of 37% (45% among films), against a bar of 15% and 90% for predicting no change", "least_change_taken_as_resolved": "57%"}, "mean bond length": {"bar": "missed, with an error in a change of 2.7% among films, against a bar of 2% and 22% for predicting no change", "least_change_taken_as_resolved": "4%"}, "mean coordination number": {"bar": "missed, with an error in a change of 13% (15% among films), against a bar of 10% and 69% for predicting no change", "least_change_taken_as_resolved": "17%"}}}, "atoms_in_the_cell": {"Hf": 3, "In": 28, "O": 60, "Sn": 6}, "density_g_per_cm3": 6.885, "youngs_modulus_gpa": 103.898, "mean_coordination": 5.568, "mean_bond_length_angstrom": 2.129, "formation_energy_ev_per_atom": -1.938, "bulk_modulus_gpa": 114.372, "shear_modulus_gpa": 38.521, "failures": [], "structure_from_the_learned_potential": {"cubic_cell_side_angstrom": 10.956, "positions_angstrom": {"Hf": [[9.469, 5.486, 6.385], [0.969, 0.869, 5.38], [1.803, 3.033, 2.895]], "In": [[10.136, 6.531, 3.426], [8.63, 6.201, 9.64], [5.141, 2.832, 1.023], [9.154, 2.885, 3.345], [3.318, 0.334, 2.811], [7.171, 7.756, 6.035], [8.632, 3.142, 10.473], [2.258, 10.532, 8.339], [2.343, 8.789, 5.211], [0.952, 1.779, 10.841], [5.747, 1.303, 8.801], [7.811, 9.759, 8.542], [4.831, 6.418, 0.107], [10.909, 10.563, 2.523], [0.126, 8.91, 10.206], [6.38, 4.661, 7.469], [7.801, 8.573, 0.816], [5.048, 4.983, 3.87], [8.116, 10.558, 4.095], [1.052, 5.477, 0.319], [0.73, 2.969, 7.992], [3.528, 4.161, 9.031], [7.392, 0.695, 1.013], [8.487, 1.892, 6.599], [1.976, 5.299, 5.428], [3.887, 2.492, 6.225], [4.168, 7.786, 8.113], [5.234, 10.199, 6.02]], "O": [[6.656, 2.165, 10.599], [1.231, 1.031, 1.777], [10.788, 4.914, 7.761], [2.33, 6.921, 6.652], [2.814, 6.76, 0.633], [0.776, 6.362, 2.186], [8.666, 10.268, 2.036], [8.876, 2.08, 1.428], [4.706, 8.254, 10.079], [5.206, 4.082, 5.675], [6.84, 10.189, 10.492], [7.797, 6.387, 7.477], [1.658, 10.425, 3.891], [2.405, 3.895, 6.91], [0.973, 3.628, 1.171], [0.508, 7.978, 4.433], [1.82, 8.397, 8.964], [10.118, 10.495, 4.495], [8.724, 4.868, 3.371], [5.533, 6.391, 2.326], [0.379, 8.926, 1.337], [8.213, 3.921, 6.319], [4.84, 5.884, 8.476], [3.458, 2.321, 2.066], [6.662, 9.264, 4.567], [2.899, 4.576, 3.737], [1.964, 5.391, 9.398], [0.866, 9.957, 6.488], [7.754, 0.893, 8.25], [0.769, 10.836, 9.783], [8.985, 7.2, 5.131], [6.34, 3.918, 2.379], [6.104, 8.9, 7.512], [10.74, 6.727, 10.017], [8.941, 8.616, 9.905], [2.243, 2.499, 9.402], [8.996, 4.957, 0.515], [6.989, 6.66, 0.059], [5.478, 1.118, 6.599], [5.039, 3.105, 8.145], [4.406, 4.409, 10.929], [10.365, 7.39, 7.29], [2.661, 1.822, 4.511], [7.789, 4.366, 9.048], [8.01, 1.587, 4.554], [0.139, 2.284, 3.903], [3.19, 7.611, 3.591], [8.485, 7.291, 2.285], [4.238, 9.92, 4.205], [10.917, 5.176, 4.989], [3.186, 9.648, 1.423], [10.563, 1.814, 6.616], [8.57, 9.588, 6.553], [10.387, 2.537, 9.642], [3.517, 9.371, 6.914], [4.176, 0.064, 9.507], [5.519, 6.926, 4.974], [2.284, 1.135, 6.945], [5.897, 8.98, 1.707], [5.308, 0.622, 1.46]], "Sn": [[7.545, 5.536, 1.818], [0.988, 6.653, 8.249], [10.281, 8.805, 5.847], [4.794, 9.941, 0.181], [5.187, 8.198, 3.405], [2.049, 7.951, 1.977]]}}, "structure_relaxed_by_dft": {"cubic_cell_side_angstrom": 10.936, "positions_angstrom": {"Hf": [[9.48, 5.47, 6.363], [0.927, 0.873, 5.372], [1.792, 3.051, 2.916]], "In": [[10.104, 6.521, 3.414], [8.614, 6.149, 9.602], [5.108, 2.828, 1.002], [9.103, 2.874, 3.335], [3.311, 0.341, 2.795], [7.152, 7.714, 6.03], [8.604, 3.081, 10.427], [2.247, 10.53, 8.343], [2.347, 8.801, 5.218], [0.958, 1.803, 10.831], [5.726, 1.288, 8.799], [7.8, 9.748, 8.523], [4.818, 6.421, 0.137], [10.887, 10.599, 2.515], [0.117, 8.915, 10.219], [6.376, 4.636, 7.424], [7.79, 8.552, 0.803], [5.051, 4.936, 3.845], [8.101, 10.525, 4.11], [1.054, 5.473, 0.319], [0.751, 2.96, 7.962], [3.536, 4.186, 8.98], [7.345, 0.676, 1.039], [8.434, 1.897, 6.597], [1.996, 5.351, 5.411], [3.88, 2.486, 6.214], [4.168, 7.771, 8.068], [5.243, 10.178, 5.996]], "O": [[6.625, 2.143, 10.596], [1.289, 1.047, 1.784], [10.781, 4.916, 7.757], [2.345, 6.953, 6.664], [2.816, 6.75, 0.686], [0.761, 6.336, 2.19], [8.63, 10.231, 2.047], [8.878, 2.026, 1.42], [4.674, 8.219, 10.038], [5.238, 4.019, 5.632], [6.802, 10.169, 10.465], [7.819, 6.368, 7.474], [1.66, 10.404, 3.887], [2.416, 3.925, 6.884], [0.979, 3.628, 1.179], [0.524, 7.953, 4.43], [1.797, 8.417, 8.967], [10.11, 10.49, 4.491], [8.696, 4.86, 3.365], [5.535, 6.358, 2.323], [0.361, 8.925, 1.369], [8.204, 3.923, 6.258], [4.846, 5.867, 8.361], [3.485, 2.365, 2.133], [6.659, 9.205, 4.541], [2.902, 4.593, 3.73], [2.005, 5.441, 9.397], [0.852, 9.951, 6.493], [7.753, 0.906, 8.275], [0.771, 10.841, 9.808], [8.972, 7.192, 5.119], [6.346, 3.879, 2.351], [6.101, 8.874, 7.495], [10.703, 6.719, 10.011], [8.937, 8.638, 9.888], [2.257, 2.537, 9.405], [8.973, 4.897, 0.494], [6.985, 6.638, 0.031], [5.491, 1.109, 6.591], [5.032, 3.085, 8.118], [4.43, 4.419, 10.876], [10.359, 7.377, 7.259], [2.616, 1.832, 4.523], [7.778, 4.305, 8.993], [7.958, 1.575, 4.548], [0.108, 2.242, 3.872], [3.184, 7.577, 3.622], [8.468, 7.263, 2.262], [4.246, 9.901, 4.183], [10.918, 5.147, 4.956], [3.166, 9.605, 1.434], [10.511, 1.824, 6.596], [8.545, 9.595, 6.524], [10.381, 2.534, 9.609], [3.52, 9.394, 6.909], [4.145, 0.061, 9.502], [5.507, 6.88, 4.971], [2.244, 1.165, 6.954], [5.866, 8.915, 1.678], [5.258, 0.598, 1.463]], "Sn": [[7.536, 5.506, 1.79], [0.99, 6.668, 8.254], [10.262, 8.795, 5.832], [4.76, 9.896, 0.178], [5.175, 8.163, 3.399], [2.02, 7.937, 2.023]]}}, "run_times": ["melt and quench on the learned potential PET-MAD-S 1.6, 6 runs (97 to 102 atoms): 11,558 to 18,679 s each on 4 vCPUs (AMD EPYC).", "r²SCAN+rVV10 relaxation in VASP, 6 runs (97 to 102 atoms): 446 to 2,290 s each on 16 vCPUs (AMD EPYC, Intel Xeon).", "r²SCAN response to a field in VASP, 4 runs (97 to 102 atoms): 1,046 to 1,884 s each on 16 vCPUs (AMD EPYC, Intel Xeon).", "r²SCAN+rVV10 force constants in VASP, 4 runs (97 to 102 atoms): 810 to 1,371 s each on 16 vCPUs (AMD EPYC, Intel Xeon).", "r²SCAN+rVV10 elastic constants in VASP, 6 runs (97 to 102 atoms): 1,233 to 2,186 s each on 16 vCPUs (AMD EPYC, Intel Xeon).", "HSE06 levels in VASP, 4 runs (97 to 102 atoms): 186 to 389 s each on 16 vCPUs (AMD EPYC, Intel Xeon).", "r²SCAN optical spectrum in VASP, 4 runs (97 to 102 atoms): 1,228 to 1,908 s each on 16 vCPUs (AMD EPYC, Intel Xeon)."]}